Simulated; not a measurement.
{"step": "Ru(chd)(CO)3* → Ru(chd)(CO)2* + CO*", "covered_by": "C2H5*, 7 in the cell, or 4.3 a nm²", "abbreviations": {"chd": "1,3-cyclohexadiene, C6H8"}, "face": "RuAl(100)", "about": "Part of a network of reactions for the thermal atomic layer deposition of RuAl on itself. The slab was cut from the crystal at rev-vdW-DF2's lattice (a = 2.993 Å), and is 8.8 Å thick, with its lowest 57% of atoms held and Al outermost. In rev-vdW-DF2 it had the lowest surface energy of 8 endings of 5 low-index faces that aren't polar, each in its smallest cell, at chemical potentials midway between those of the film's equilibria with its two neighbouring solids. In rev-vdW-DF2's tests of this slab with Cl, CO and an adatom, a finer k-mesh than the energies' moved an energy of adsorption by up to 0.02 eV (0.9%), a wider cell (where the site was the same) by 0.02 eV (0.9%), and more held layers by 0.02 eV (1.2%), where the percentages are of those energies' mean size.", "method": "Plane-wave PAW DFT in our DFT code. rev-vdW-DF2 made the structures and vibrations, from starts that learned potentials proposed, and r²SCAN+rVV10, optB88-vdW and RPBE are single points on those structures. optB88-vdW is close kin to rev-vdW-DF2, so their agreement shows little. RPBE has no dispersion, so it binds large fragments too weakly, to the slab and to each other. A star marks what is adsorbed. Energies are electronic, with no zero-point energy unless they say so. PET-MAD ran with D3 dispersion. The slab is Al72Ru54, with its lowest 72 atoms held, in a cell of 1.61 nm² by 27.5 Å, with a dipole correction. Its k-mesh is 2×2 shifted for structures and 3×3 for energies, which are extrapolated from a Gaussian smearing of 0.2 eV. Each energy had a search for lower electronic states. rev-vdW-DF2's also tested for a magnet, and the other methods have spin only where it found one. In a bond or a structure the slab's atoms are marked (s) and the layer's (l), and z is from the slab's highest atom under the layer alone. Atoms count as bonded within 1.22 times the sum of their covalent radii plus 0.1 Å, and hollows of different stacking aren't told apart. Wavenumbers are with the slab held still, so by the reduced mass the stretch of a bond to one of its atoms is too low, by up to about half where that atom is much the lighter. The layer is held still too, so the stretch of a heavy atom's bond to one of its light atoms can be several times too low. The layer's copies are spectators, and whatever the equation names is added to them. Every structure has that same count, which stay whole on the slab but are arranged anew, and its energy is taken against the layer alone, as its own search arranged it, which needn't be the lowest way. What is added can squeeze the spectators into the rest of a small cell, which can cost more than on a wide face at this coverage. Only a metal atom that is added, bare or in a complex, may bond to spectators, and not if one of its ligands is their like. Any other bond to one counts as another species, and so as another step. Whether such a layer would form, or last at a process's temperature, isn't tested here. Each reactant and product is at its lowest found, in a cell of its own with the whole layer. But Ru(chd)(CO)3* was sought by landing the free molecule, so a lower form may lie behind a barrier. A path may pass through such a form, and the values still count from the given one.", "the_layer_alone_in_rev-vdW-DF2": {"copies_by_their_bonds": {"C to 1 Al": 7}}, "search": "The learned potential PET-MAD began 18 scans and 40 guesses with the bonds half made, tried tops in 96 further arrangements of the spectators, and refined the lowest. DFT tried 4 of its lowest paths, and a lower one may exist. Moves between sites, of the spectators too, are taken to be faster than the step.", "known_errors": ["Against 15 barriers of small molecules on Ru, Rh, Ir and NiAl, derived from measurements (three are those of functionals that match molecular beams, one of them RPBE), the mean absolute error was 0.41 eV (46% of the mean size) in rev-vdW-DF2, 0.50 (55%) in r²SCAN+rVV10, 0.35 (39%) in optB88-vdW and 0.16 (18%) in RPBE. On average rev-vdW-DF2 put the 7 from the gas 0.56 eV (77%) too low, the 5 splittings on the surface 0.29 eV (31%) too low and the 3 recombinations 0.28 eV (22%) too high. In rev-vdW-DF2, 29 differences between them of over 0.2 eV (0.87 on average) were 58% off, and 86% had the right sign. So rev-vdW-DF2 missed our pass mark (0.2 eV and 25%, with differences under 50% off and 85% right in sign). RPBE met it. Trends between faces are barely tested. No measured case had a halogen, a precursor or a large ligand, or was on Mo or a silicide.", "In all 26 whole reactions that were checked against tabulated enthalpies (of metal halides, carbonyls and RuO₄), all four methods put the way from the gaseous precursor to the film too far uphill, by a mean 1.6 to 1.9 eV a molecule (47% to 57% of the mean size). Their spread doesn't show this error, and how it's shared among the steps is unknown.", "That check is of clean faces. Among spectators only two values were checked, water's binding among O on Ru and CO's barrier to burning among O on Rh (with 0.44 of a layer, against the measured 0.5), and the mean absolute error was 0.18 eV (20% of the mean size) in rev-vdW-DF2, 0.33 (37%) in r²SCAN+rVV10, 0.18 (21%) in optB88-vdW and 0.27 (30%) in RPBE. These are too few for a pass.", "A lower arrangement may exist. A fragment that is no step's reactant has seldom had such a start.", "Of 161 random states and tops on covered faces, a search twice as long from another seed found one lower by over 0.1 eV for 29 (18%), by 1.12 eV at most, and only a higher one for 25. It found one for 1 of the 2 that had none.", "In 14 random cases with no spin in the narrower cells, VASP's r²SCAN+rVV10 gave the saddles' heights over their two ends within 0.008 eV of this program's on average (1.0% of their mean size), and 0.04 eV at worst."], "outcome": "The top is a saddle that was converged on DFT's forces, with a negative curvature along its mode. DFT relaxations from its two sides gave the structures before and after it. Those could stop at 0.05 eV/Å, so either may be a shelf and no true minimum. It's the highest point of a path of several stages, not all of which DFT followed.", "top_above_the_reactants_eV": {"covered": {"rev-vdW-DF2": 1.25, "r²SCAN+rVV10": 1.24, "optB88-vdW": 1.29, "RPBE": 3.44, "range": "2.20 eV, 122% of their mean size (0.05 eV without RPBE)"}, "clean": {"rev-vdW-DF2": 0.59, "r²SCAN+rVV10": 0.61, "optB88-vdW": 0.63, "RPBE": 0.87}}, "top_above_the_free_molecule_eV": {"covered": {"rev-vdW-DF2": 0.59, "r²SCAN+rVV10": 0.42, "optB88-vdW": 0.38, "RPBE": 3.98, "range": "3.60 eV, 268% of their mean size (0.21 eV without RPBE)", "signs": "agree"}, "clean": {"rev-vdW-DF2": -0.92, "r²SCAN+rVV10": -0.9, "optB88-vdW": -1.06, "RPBE": 0.92}}, "rise_of_the_top_from_the_clean_face_eV": {"rev-vdW-DF2": 1.51, "r²SCAN+rVV10": 1.32, "optB88-vdW": 1.43, "RPBE": 3.06, "range": "1.74 eV, 95% of their mean size (0.19 eV without RPBE)", "signs": "agree"}, "rates": {"about": "By transition-state theory, at kT/h over the highest in free energy of the top and the two sides, with no tunnelling, diffusion or count of equivalent paths. Where two fragments meet, a constant is per site, and is to be multiplied by both coverages. The adsorbate's atoms vibrate harmonically on a rigid slab, with imaginary modes and those under 50 cm⁻¹ raised to that, which understates the entropy of what is loosely bound. They leave out the layer's own vibrations and the entropy of its arrangements. The products apart have no energy here, so no rise to them is counted.", "°C": [200, 300, 400], "forward": {"rev-vdW-DF2_zero_point_change_to_the_top_eV": -0.06, "rev-vdW-DF2_prefactor_over_the_top_at_300_°C_per_s": "4.0e+09", "log10_rate_constant_per_s": {"rev-vdW-DF2": [-2.9, -0.8, 0.7], "r²SCAN+rVV10": [-2.9, -0.7, 0.8], "optB88-vdW": [-3.4, -1.2, 0.4], "RPBE": [-26.3, -20.1, -15.7], "range": [23.4, 19.4, 16.5], "range_without_RPBE": [0.5, 0.5, 0.4]}}, "from_the_gas": {"about": "Of an ideal gas that is trapped at every collision, and then either leaves or takes this step, on 15 sites a nm². It assumes a free way to where the path begins, which may be a ready hole in the layer, so the real chance may be orders of magnitude lower.", "collisions_per_site_and_s_at_10_Pa": [5000.0, 4500.0, 4200.0], "log10_chance_per_collision_if_the_way_in_is_free": {"rev-vdW-DF2": [-14.8, -13.7, -12.8], "r²SCAN+rVV10": [-13.0, -12.2, -11.6], "optB88-vdW": [-12.6, -11.8, -11.3], "RPBE": [-50.9, -43.5, -38.2], "range": [38.3, 31.7, 26.9], "range_without_RPBE": [2.2, 1.9, 1.5]}}}, "in_rev-vdW-DF2": {"apart": {"Ru(chd)(CO)3*": "O to 1 Al"}, "along_the_path": {"before": {"eV_against_the_top_on_the_structures_mesh": -0.25, "parting_Ru1–C18_Å": 2.31, "bonded": "Ru to 1 Al; O to 1 Al (×3); C to 1 Al"}, "top": {"eV_against_the_top_on_the_structures_mesh": 0.0, "parting_Ru1–C18_Å": 2.85, "bonded": "Ru to 1 Al; O to 1 Al (×3); C to 3 Al and 1 Ru"}, "after": {"eV_against_the_top_on_the_structures_mesh": -0.13, "parting_Ru1–C18_Å": 3.63, "bonded": "Ru to 1 Al; O to 1 Al (×3); C to 2 Al and 1 Ru"}}, "at_the_top": {"bonds_to_the_slab_Å": {"Ru1–Al(s)": [2.67], "O17–Al(s)": [2.03], "C18–Al(s)": [1.97, 2.37, 2.48], "C18–Ru(s)": [2.33], "O19–Al(s)": [1.85], "O21–Al(s)": [2.01]}, "own_bonds_Å": {"Ru1–C2": 2.21, "Ru1–C4": 2.2, "C2–C4": 1.43, "Ru1–C6": 2.28, "C4–C6": 1.43, "C6–C8": 1.5, "C8–C11": 1.54, "Ru1–C14": 2.28, "C2–C14": 1.43, "C11–C14": 1.51, "Ru1–C16": 1.83, "C16–O17": 1.2, "C18–O19": 1.33, "Ru1–C20": 1.84, "C20–O21": 1.2}, "bader_charge_e": -2.6, "bader_charges_e": {"Ru1": 0.42, "C2": -0.1, "C4": -0.1, "C6": -0.12, "C8": 0.06, "C11": 0.06, "C14": -0.14, "C16": 0.68, "O17": -1.3, "C18": -0.31, "O19": -1.3, "C20": 0.75, "O21": -1.29}, "work_function_eV": {"the_layer_alone": 4.21, "with_it": 4.11}, "wavenumbers_cm-1": "31 62 72 91 99 124 148 174 189 200 209 220 239 258 292 303 322 405 432 452 482 499 524 527 552 554 571 589 612 772 801 818 844 880 903 908 968 992 1001 1058 1067 1108 1129 1156 1211 1247 1292 1320 1386 1386 1405 1428 1436 1688 1764 2821 2895 2911 2940 3021 3060 3086 3100", "to_the_nearest_spectators_Å": ["H10–H(l) 2.22", "C20–H(l) 2.31", "O21–H(l) 2.38"], "structure_Å": "Ru1 0.00 0.00 2.64; C2 1.01 1.13 4.25; H3 1.93 0.72 4.67; C4 -0.27 0.70 4.71; H5 -0.36 -0.05 5.49; C6 -1.39 1.20 3.99; H7 -2.37 0.75 4.20; C8 -1.42 2.62 3.48; H9 -1.82 3.29 4.27; H10 -2.13 2.68 2.64; C11 -0.03 3.09 3.03; H12 0.30 3.97 3.61; H13 -0.08 3.45 1.98; C14 1.00 2.00 3.12; H15 1.98 2.22 2.68; C16 1.40 -1.08 2.18; O17 2.22 -1.88 1.81; C18 -2.09 0.65 0.83; O19 -3.22 0.24 1.40; C20 -1.21 -1.32 2.24; O21 -1.97 -2.12 1.78; Al(s) 0.17 0.09 -0.02; Al(s) 2.30 -2.09 -0.21; Ru(s) -1.93 0.06 -1.43; Al(s) -1.90 2.31 -0.20; Al(s) -4.12 0.02 -0.20; Al(s) -1.98 -2.16 -0.24; H(l) -1.93 4.75 1.85; H(l) 0.18 -3.16 2.40; H(l) -3.22 -4.05 2.39"}}, "notes": ["In RPBE the reactant lies above the free molecule at this structure, so barriers and rates from that state mean little there."], "doubts": ["Some of these results are doubtful; see the notes after them."], "notes_on_the_results": {"doubts": ["On a rigid slab the saddle has no imaginary mode, so its lowest one is left out of the rates."]}, "run_times": ["a search for a fragment's layers with the learned potential PET-MAD (252 atoms): 12,454 s on 16 vCPUs (Intel Xeon).", "anneals by molecular dynamics, and relaxations with a learned potential, and not DFT (175 atoms): 81 s on one shared H100.", "relaxations with a learned potential, and not DFT (175 atoms): 2 s on one shared H100.", "rev-vdW-DF2 relaxation of a slab in our DFT code, 4 runs (175 atoms): 168 to 831 s each on 16 vCPUs (AMD EPYC, Intel Xeon).", "rev-vdW-DF2 single point on a slab in our DFT code, with a search for lower electronic states, 3 runs (175 to 196 atoms): 68 to 445 s each on 16 vCPUs (AMD EPYC, Intel Xeon).", "a search for a fragment's poses with the learned potential PET-MAD (147 atoms): 1,534 s on 16 vCPUs (AMD EPYC).", "a search for a step's saddles with the learned potential PET-MAD, 2 runs (147 to 196 atoms): 2,668 to 4,123 s each on 16 vCPUs (AMD EPYC).", "a search for a fragment's poses among spectators with the learned potential PET-MAD (196 atoms): 1,125 s on 16 vCPUs (Intel Xeon).", "rev-vdW-DF2 search for a saddle and its ends in our DFT code, with the learned potential PET-MAD choosing the steps (196 atoms): 7,168 s on 16 vCPUs (Intel Xeon).", "r²SCAN+rVV10 single point on a slab in our DFT code, with a search for lower electronic states, 2 runs (175 to 196 atoms): 244 to 712 s each on 16 vCPUs (AMD EPYC, Intel Xeon).", "optB88-vdW single point on a slab in our DFT code, with a search for lower electronic states, 2 runs (175 to 196 atoms): 140 to 215 s each on 16 vCPUs (AMD EPYC, Intel Xeon).", "RPBE single point on a slab in our DFT code, with a search for lower electronic states, 2 runs (175 to 196 atoms): 99 to 145 s each on 16 vCPUs (AMD EPYC, Intel Xeon).", "rev-vdW-DF2 force constants of an adsorbate by finite differences in our DFT code, 4 runs (196 atoms): 1,238 to 3,967 s each on 16 vCPUs (AMD EPYC, Intel Xeon)."]}